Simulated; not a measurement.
{"formula": "RbCrP2Se5S2", "space_group": "C2", "property": "magnetic ordering temperature, exchange couplings and magnons", "method": {"name": "r²SCAN+rVV10 fit to collinear orders' energies, with a classical Monte Carlo", "program": "The DFT code and UppASD 6.0.2", "known_error": "On insulators in our tests, it came within a quarter of the measured ordering temperature for 8 of 17, and was mostly too high."}, "notes": ["The couplings are from the energies of collinear orders, with the relaxed crystal held. 10 runs were made, in cells of up to 22 atoms. The k-meshes have 18 to 24 points.", "The magnons are from linear spin-wave theory without anisotropy.", "The Curie–Weiss temperature is much rougher than an ordering temperature, and can have the wrong sign where couplings compete.", "A coupling's neighbours are the number of such pairs that an atom of its first site has, on average.", "With the same couplings, quantum spins S would have mean-field and Curie–Weiss temperatures (S + 1)/S times as large as these classical ones.", "For Cr, Mn, Fe and Ni, r²SCAN's couplings are about 1.2 to 2.2 times too strong (judging by Alaei et al., arXiv:2504.15764). Classical spins order too low, which partly hides that in the temperature.", "The remaining notes are on the crystal's structure and ground state.", "Without a U, the gap in r²SCAN+rVV10 of a compound with moments on an open d shell can be several times too narrow.", "r²SCAN+rVV10 can choose the wrong magnetic order, or give one to a crystal that really has none."], "caution": "Some of these results are doubtful; see the notes after them.", "values": {"neel_temperature_K": 11, "mean_field_temperature_K": 20, "curie_weiss_temperature_K": -25, "model_keeps_the_order": true, "magnon_bandwidth_meV": 4.5, "fastest_magnon_speed_km_per_s": 2.9, "slowest_magnon_speed_km_per_s": 1.0, "mean_spins_with_what_they_induce_μB": {"Cr": 3.0}, "chief_couplings": [{"pair": "Cr–Cr", "distance_Å": 6.65, "neighbours": 4, "spins": "opposed", "J_meV": -1.45}, {"pair": "Cr–Cr", "distance_Å": 6.69, "neighbours": 2, "spins": "parallel", "J_meV": 0.23}, {"pair": "Cr–Cr", "distance_Å": 9.02, "neighbours": 2, "spins": "parallel", "J_meV": -0.57}]}, "structure": {"cell": {"a": 9.025, "b": 9.764, "c": 6.689, "beta": 99.22}, "sites": [["Rb", "2a", 0, 0, 0], ["Cr", "2b", 0, 0.5901, 0.5], ["P", "4c", 0.2024, 0.2504, 0.5785], ["Se", "2b", 0, 0.1069, 0.5], ["Se", "4c", 0.1491, 0.6204, 0.2112], ["Se", "4c", 0.1818, 0.7667, 0.6836], ["S", "4c", 0.1488, 0.4227, 0.7172]], "relaxed_in": "r²SCAN+rVV10", "starting_structure": "a calculated one from the Open Quantum Materials Database"}, "ground_state": {"method": "r²SCAN+rVV10", "program": "dft", "energy_above_hull_meV_per_atom": 1, "magnetic_order": "antiferromagnetic"}, "notes_on_the_results": {"notes": ["They are fitted to E = −Σ J e·e over pairs of unit vectors, so a positive J favours parallel spins. There are 4 couplings, out to 9.0 Å, which take in those of longer bonds. Of the couplings, 1 is too small to tell from none, and taken as none. The fit misses the energies by 0.19 meV per spin, where those energies span 6.2 meV per spin. So large a misfit could hide weak couplings that matter, so the results are rough.", "All of one atom's couplings add up to: Cr +5.10 meV. In such a sum each counts as positive where it favours this order. In the model, parallel spins lie 5.8 meV per spin above this order, with the structure held.", "In the model this order is stable against every small turn, so no spiral, canting or other order lies lower."]}, "run_times": {"this_property": ["r²SCAN+rVV10 single point, 10 runs (22 atoms, spin-polarised): from 7 s to 18 s (both of those: 18 k-points) on 16 vCPUs, summing to 1.8 min.", "UppASD, classical Heisenberg Monte Carlo temperature scan with the model's ground state and spin waves (2 spins and 8 couplings per cell, supercells of some thousands of spins): 36 s on 16 vCPUs (AMD EPYC).", "Together these used 39 vCPU-minutes."]}}